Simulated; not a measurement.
{"formula": "Li2CeThSe4", "space_group": "P2/m", "property": "relaxed structure and formation energy", "method": {"name": "r²SCAN", "program": "our DFT code", "known_error": "On compounds other than oxides and halides in our tests, it missed measured formation enthalpies by 0.06 eV per atom and volumes by 1.6% on average. Its competing phases and elements may have used any of our builds. Put on one zero, their energies agreed within 0.13 meV per atom in nine of ten, but about one magnetic run in fifty ended in another state."}, "notes": ["A learned potential took the relaxation's first steps, and DFT finished it. No distortion of lower symmetry was looked for, except any that an order of spins or orbitals brings, so the crystal may be unstable against one.", "The values with spin–orbit coupling rest on a further run, with no atom moved and the spins started along c. All the others leave it out. In our tests on ThN and ThTe, the coupling raised the formation energy by 0.01 eV per atom in our DFT code, but by 0.06 and 0.03 in VASP.", "The hull is built from a list of measured and predicted phases of these elements, in the same method. Most of those were relaxed by a learned potential and then loosely by DFT, which in a few left the potential's cell as it was.", "In our tests the cohesive energies of Th to Cm missed by up to 1 eV per atom.", "The states at the Fermi level are averaged over about 0.1 eV.", "A label such as Li1 counts that element's sites, in the structure's order.", "The formation energy is relative to bcc Li, fcc Ce, fcc Th and trigonal Se.", "Our list of phases has no other structure of this formula, so none was compared.", "r²SCAN leaves the 4f electron of trivalent Ce at the Fermi level, which can make an insulator a metal. A partly filled 4f shell has several states in r²SCAN, and a calculation can end in one that is up to 0.1 eV per atom above the lowest.", "Thorium has no stable isotope, so this crystal is radioactive.", "r²SCAN can give a metal moments that are too large, or that the real one lacks, and can choose the wrong order.", "The moment on Ce is the spin alone, without the orbital moment, which opposes the spin and is usually larger."], "caution": "Some of these results are doubtful; see the notes after them.", "structure": {"cell": {"a": 7.005, "b": 4.162, "c": 7.248, "beta": 110.02}, "sites": [["Li", "1a", 0, 0, 0], ["Li", "1f", 0, 0.5, 0.5], ["Ce", "1e", 0.5, 0.5, 0], ["Th", "1g", 0.5, 0, 0.5], ["Se", "2m", 0.2366, 0, 0.7395], ["Se", "2n", 0.2351, 0.5, 0.2491]], "relaxed_in": "r²SCAN", "before_relaxation": {"source": "a calculated one from the Alexandria database", "space_group": "P2/m", "cell": {"a": 7.008, "b": 4.15, "c": 7.201, "beta": 109.92}, "sites": [["Li", "1a", 0, 0, 0], ["Li", "1f", 0, 0.5, 0.5], ["Ce", "1e", 0.5, 0.5, 0], ["Th", "1g", 0.5, 0, 0.5], ["Se", "2m", 0.2356, 0, 0.7419], ["Se", "2n", 0.234, 0.5, 0.2474]]}}, "values": {"formation_energy_eV_per_atom": -1.798, "energy_above_hull_meV_per_atom": 64, "cohesive_energy_eV_per_atom": 4.7, "band_gap_eV": 0.0, "states_at_fermi_level_per_eV_per_atom": 0.54, "unenhanced_sommerfeld_coefficient_mJ_per_K2_per_mol_of_atoms": 1.27, "density_g_per_cm3": 5.87, "volume_Å3_per_atom": 24.82, "magnetic_order": "antiferromagnetic", "kind_of_order_is_decided_in_this_method": false, "net_moment_μB_per_formula_unit": 0.0, "formation_energy_with_spin_orbit_eV_per_atom": -1.796, "band_gap_with_spin_orbit_eV": 0.0, "states_at_fermi_level_with_spin_orbit_per_eV_per_atom": 0.55, "dimensions_of_bonding": 3, "is_polar": false, "nearest_neighbours_Å": {"Li–Se": 2.84, "Th–Se": 2.93, "Ce–Se": 2.99}, "neighbours": {"Li1": "6 Se (4 at 2.88 and 2 at 2.91 Å) [LiSe₆ octahedron, angles 86 to 94°]", "Li2": "6 Se (2 at 2.84 and 4 at 2.85 Å) [LiSe₆ octahedron, angles 86 to 94°]", "Ce": "6 Se (4 at 2.99 and 2 at 3.00 Å) [CeSe₆ octahedron]", "Th": "6 Se (2 at 2.93 and 4 at 2.96 Å) [ThSe₆ octahedron]", "Se1": "3 Li (2 at 2.85 and 1 at 2.91 Å), 1 Th at 2.93 Å and 2 Ce at 2.99 Å", "Se2": "3 Li (1 at 2.84 and 2 at 2.88 Å), 2 Th at 2.96 Å and 1 Ce at 3.00 Å"}, "lowest_mixture_of_other_formulas": [{"formula": "CeThSe3", "space_group": "Pnma", "share_of_atoms": 0.625, "formation_energy_eV_per_atom": -2.121, "structure_is_from": "Alexandria"}, {"formula": "Li2Se", "space_group": "Fm-3m", "share_of_atoms": 0.375, "formation_energy_eV_per_atom": -1.429, "structure_is_from": "the Materials Project"}], "energy_above_that_mixture_meV_per_atom": 64}, "notes_on_the_results": {"notes": ["Through its 6 Se, Li1 shares edges with 6 Li, 4 Ce and 2 Th, and corners with 6 Th. Through its 6 Se, Li2 shares edges with 6 Li, 2 Ce and 4 Th, and corners with 6 Ce. Through its 6 Se, Ce shares edges with 6 Li, 2 Ce and 4 Th, and corners with 6 Li. Through its 6 Se, Th shares edges with 6 Li, 4 Ce and 2 Th, and corners with 6 Li.", "The magnetic order is undecided, since the lowest states are too close to rank with confidence."]}, "run_times": {"relaxation_and_ground_state": ["The learned potential PET-MAD, first guess at the structure, which DFT may not use (8 atoms): 15 s on 4 vCPUs (AMD EPYC).", "Our DFT code, r²SCAN single point, 3 runs (8 atoms, spin-polarised): from 77 s (54 k-points) to 1.9 min (180 k-points, light settings) on 4 vCPUs (Intel Xeon), summing to 4.9 min.", "Our DFT code, r²SCAN single point, 14 runs (spin-polarised): from 19 s (8 atoms, 192 k-points, light settings) to 2.3 min (8 atoms, 432 k-points) on 16 vCPUs (Intel Xeon), summing to 11 min.", "Our DFT code, r²SCAN relaxation (8 atoms, 210 k-points, spin-polarised, 6 steps): 2.2 min on 16 vCPUs (Intel Xeon).", "Our DFT code, r²SCAN single point (8 atoms, 168 k-points, light settings): 18 s on 4 vCPUs (Intel Xeon).", "Our DFT code, r²SCAN single point with band energies (16 atoms, 216 k-points, bands at 154 k-points, spin-polarised): 2.9 min on 16 vCPUs (Intel Xeon).", "Our DFT code, r²SCAN single point with density of states (16 atoms, 48 k-points, 384-point k-mesh for the density of states, spin-polarised): 64 s on 16 vCPUs (Intel Xeon).", "Our DFT code, r²SCAN+SOC single point with density of states (16 atoms, 48 k-points, 384-point k-mesh for the density of states): 19 min on 16 vCPUs (Intel Xeon).", "Together these used 10 vCPU-hours."]}}